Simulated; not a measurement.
{"formula": "ScV2Al4", "space_group": "I4/mmm", "property": "optical response and colour of a metal", "method": {"name": "r²SCAN", "program": "dft", "known_error": "In our tests on 21 metals, its reflectance near 633 nm missed the measured one by 4 percentage points in the median, but by 19 to 28 in copper, TiN and AuAl₂, and in an earlier test by 38 in VN."}, "notes": ["The spectrum is that of independent particles, without local fields or spin–orbit coupling. The free electrons' damping isn't calculated, but taken as 0.1 eV. The transitions between bands are smeared by 0.1 eV, and their lifetimes, which would smooth peaks and dips, are left out.", "A reflectance is a flat surface's at normal incidence, and the colour is that of its mirror reflection in daylight. They and ε are means over polarisations. The film is free-standing and has that mean ε, and the sunlight is AM1.5G. The sphere is far smaller than the wavelength, and a value for a range is a mean over photon energy.", "These are the figures of the magnetic order that is given, and can change much with that order. The plasma energy and colour can be far off if the moments are false.", "The lowest plasmon is taken as the first energy at which ε₁ rises through zero with an ε₂ under 2, or under 5 if that zero is sharp. The strongest peak of energy loss can lie far higher. Over 8 eV ε₁ often grazes zero, so the plasmon can be many eV wide, and another zero could have counted. Its energy hasn't been tested against measurement."], "caution": "The crystal's structure or ground state is in some doubt; see the notes after the results.", "values": {"unscreened_plasma_energy_of_free_electrons_eV": 2.79, "least_unscreened_plasma_energy_over_polarisations_eV": 1.86, "polarisation_of_plasmon_and_onset": "across c", "lowest_plasmon_eV": 16.26, "interband_onset_eV": null, "reflectance_percent": {"450 nm": 48, "550 nm": 57, "633 nm": 52, "650 nm": 53}, "permittivity_at_633_nm": {"ε1": 8.1, "ε2": 23}, "interband_ε2": {"0.5 eV": 28, "0.75 eV": 23, "1 eV": 16, "1.25 eV": 22, "1.5 eV": 24, "2 eV": 23, "3 eV": 13, "5 eV": 11}, "colour_CIELAB": {"L*": 79, "a*": -5, "b*": 6, "C*": 8}, "sunlight_absorbed_by_an_opaque_piece_percent": 48, "daylight_through_a_10_nm_film_percent": 18, "width_of_hyperbolic_range_eV": 0.0, "absorption_of_a_small_sphere_in_water_um2_per_um3": {"400 to 700 nm": 14, "700 to 1350 nm": 3.9}, "mean_interband_ε2_from_800_to_2500_nm": 22}, "structure": {"cell": {"a": 6.597, "c": 5.211}, "sites": [["Sc", "2a", 0, 0, 0], ["V", "4d", 0, 0.5, 0.25], ["Al", "8h", 0.3015, 0.3015, 0]], "relaxed_in": "r²SCAN", "starting_structure": "a calculated one, made by putting other elements into a structure from the Materials Project or the Crystallography Open Database and relaxing it with the learned potential PET-OMat"}, "ground_state": {"method": "r²SCAN", "program": "dft", "energy_above_hull_meV_per_atom": 0, "magnetic_order": "antiferromagnetic"}, "notes_on_the_results": {"notes": ["The free electrons' plasma energy is 2.79 eV (3.2 across c and 1.9 along c). The plasmon is given for light polarised across c, where the crystal conducts best. That polarisation's ε₁ first rises through zero at 0.59 eV, but with an ε₂ of 37 that is too damped to count as a plasmon. The lowest zero that is sharp, or has little loss, is the plasmon at 16.26 eV.", "Up to 8 eV, the mean ε₂ of the transitions between bands has local peaks of 27 at 2.2 eV and 14 at 5.6 eV. For light polarised across c, the ε₂ of the transitions between bands is already over 1 at 0.3 eV, the lowest energy that is looked at, so no onset is given. A clear window, in which it stays under 1 just above the plasmon, is looked for only where the plasmon lies under 5 eV.", "At 633 nm, depending on the polarisation, it reflects 50% across c and 55% along c, a contrast of 5 points.", "The absorption of a small sphere of it in water has no strong, clear peak between 0.5 and 5 eV, but rises to 40 μm² per μm³ by 5 eV. The sphere's plasmon needs ε₁ near −3.5 and a small ε₂.", "From 4.72 eV to 5.35 eV, ε₁ is negative for one polarisation and positive for another, and that is the widest of several such stretches. But to count as hyperbolic it has to be larger in size than ε₂ in both, and no such range is 0.05 eV wide. Within that stretch it comes nearest at 5.12 eV, where ε is −1.0 + 11i across c and 4.4 + 12i along c.", "The remaining notes are on the crystal's structure and ground state.", "Only some starts reach its moments, and DFT often gives such a metal moments that the real one lacks, so this one's may not be real."]}, "run_times": {"this_property": ["r²SCAN single point with independent-particle optics (14 atoms, 384 k-points, 98 empty bands, k·p interpolation between the k-points, spin-polarised): 21 min on 16 vCPUs (AMD EPYC)."]}}